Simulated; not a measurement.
{"material": "amorphous Al₅₁Si₄₉ oxynitride with 22% N", "nominal_atomic_percent": {"Al": 19.83, "N": 13.45, "O": 47.67, "Si": 19.05}, "how_its_cells_were_made": "The learned potential PET-MAD-S 1.6 cooled 6 melts of about 100 atoms (starting temperature 3700 to 4400 K) at 81 to 98 K/ps, with its pressure corrected to DFT's, to 45% of their starting temperature, and then to 300 K in a few ps. VASP, in r²SCAN+rVV10 without spin, then relaxed each glass's atoms and volume at 0 K. Springs kept the hot anions from pairing. So fast a quench leaves more disorder than a real glass has, and the composition may really crystallise or unmix.", "cell": "Number 1 of 6. One cell's values scatter about the glass's.", "atoms_in_the_cell": {"Al": 19, "N": 13, "O": 47, "Si": 19}, "structure": {"method": "A learned potential's quench, last relaxed in r²SCAN+rVV10 by our DFT code.", "cubic_cell_side_angstrom": 10.41, "positions_angstrom": {"Al": [[5.4, 1.57, 2.0], [1.48, 5.02, 10.39], [9.7, 7.68, 1.28], [8.4, 2.83, 1.37], [6.54, 8.9, 3.87], [10.27, 10.41, 0.37], [9.28, 3.84, 4.37], [0.24, 6.27, 7.93], [6.62, 8.44, 0.38], [6.74, 5.74, 5.33], [8.19, 3.47, 8.43], [3.66, 2.65, 4.91], [5.03, 0.02, 6.02], [1.84, 8.07, 9.71], [0.25, 5.05, 2.43], [0.15, 9.29, 5.99], [3.34, 8.7, 4.27], [4.64, 0.97, 9.79], [8.73, 5.56, 10.06]], "N": [[9.56, 2.27, 8.24], [2.43, 9.97, 3.1], [9.48, 4.91, 8.42], [1.57, 0.75, 0.73], [9.21, 10.17, 9.27], [7.71, 3.89, 10.27], [1.35, 6.09, 6.51], [6.48, 0.51, 7.07], [7.26, 1.47, 1.91], [7.85, 10.19, 4.06], [3.84, 7.31, 5.77], [8.32, 7.51, 10.36], [0.88, 0.07, 7.36]], "O": [[2.3, 8.41, 7.92], [4.18, 6.76, 8.48], [3.01, 4.2, 5.3], [1.37, 6.42, 9.32], [10.02, 7.88, 7.99], [5.19, 4.79, 9.71], [4.29, 0.41, 1.21], [7.13, 7.29, 4.35], [6.13, 4.39, 1.83], [2.92, 8.74, 0.5], [4.97, 1.98, 5.86], [0.08, 0.14, 4.59], [0.7, 3.57, 6.55], [9.24, 9.73, 1.72], [1.52, 6.31, 2.38], [0.41, 8.58, 0.25], [1.67, 8.52, 5.34], [3.29, 0.24, 8.95], [3.36, 10.23, 6.34], [6.98, 3.33, 7.2], [1.31, 3.79, 1.37], [3.77, 5.01, 2.78], [1.45, 3.76, 9.16], [0.51, 4.59, 4.25], [10.13, 5.69, 0.75], [5.21, 2.48, 0.5], [0.74, 1.91, 2.97], [8.81, 2.28, 4.91], [7.58, 8.48, 8.07], [5.29, 8.78, 7.29], [8.51, 5.42, 4.99], [9.8, 1.95, 0.76], [5.49, 7.18, 0.39], [5.87, 4.6, 4.44], [6.19, 6.27, 6.84], [2.33, 1.61, 4.87], [3.81, 7.61, 2.93], [9.51, 7.98, 5.37], [6.75, 9.14, 2.05], [4.64, 2.64, 3.27], [3.21, 5.97, 0.53], [5.09, 2.16, 8.57], [9.13, 3.95, 2.6], [9.39, 6.89, 2.87], [5.04, 9.55, 4.47], [6.04, 9.86, 9.69], [9.02, 0.06, 6.51]], "Si": [[1.51, 4.65, 5.63], [1.48, 0.75, 3.86], [6.46, 9.61, 8.09], [3.11, 6.37, 2.23], [8.91, 0.69, 5.0], [0.91, 2.17, 1.38], [2.32, 7.46, 6.41], [4.54, 6.24, 9.95], [2.75, 10.09, 1.41], [9.81, 0.64, 7.93], [6.04, 3.86, 0.27], [5.93, 2.11, 7.22], [2.48, 10.15, 7.67], [8.81, 7.0, 4.38], [4.89, 7.19, 7.05], [7.89, 10.4, 2.38], [0.25, 3.53, 8.12], [8.92, 8.52, 8.99], [5.12, 4.25, 3.09]]}}, "density": {"method": "The volume that VASP's r²SCAN+rVV10 gave after the learned potential's quench.", "known_error": "It was 4% from the measured density (root mean square) in 45 oxide glasses and dense films.", "g_per_cm3": 2.91}, "thermal_conductivity": {"method": "Calculated by the harmonic theory of Allen and Feldman, in r²SCAN+rVV10 without spin, by our plane-wave PAW DFT code. That relaxed the cell's atoms again at its volume, to 0.003 eV/Å, and found its force constants by perturbation theory, at 500 eV and Γ. They were interpolated to 4×4×4 wavevectors, with the long-ranged forces of the Born charges. A mode's diffusivity sums its couplings to the others by the heat flux, and we gave that sum's delta function a Gaussian's standard deviation of 1.6 meV, which is four spacings of the lower half of the modes. The modes have Bose–Einstein statistics, and the structure is frozen at every temperature. Anharmonicity, the long free paths of sound waves, any electrons' heat and a film's interfaces are left out.", "known_error": "It usually reads low, and it failed its check on films. For about 55 bulk oxide glasses at room temperature, it gave a median 0.8 of the measured value, and 0.65 to 1.1 for eight in ten. About a quarter of those were measured as diffusivities, which we multiplied by our own heat capacities. For 19 oxide and nitride films the median was 0.8 too, but that range was 0.5 to 1.6, and it predicted the changes between one laboratory's films no better than assuming none. In–Zn and In–Ga–Zn oxides read 0.45 to 0.75, and no oxide of Hf or Zr could be checked. Other temperatures are nearly unchecked, and the cold values can be much lower still, as Si₃N₄'s was at 100 K.", "at_300_k_w_per_m_k": 1.19, "along_x_y_and_z_at_300_k_w_per_m_k": [1.12, 1.24, 1.22], "by_temperature_w_per_m_k": {"100 K": 0.486, "150 K": 0.748, "200 K": 0.944, "250 K": 1.09, "300 K": 1.19, "400 K": 1.33, "500 K": 1.42, "600 K": 1.47}}, "dielectric_response": {"method": "Perturbation theory in r²SCAN+rVV10 by our DFT code, on a shifted 2×2×2 mesh, with the ions' part from the harmonic modes at Γ. One soft mode can dominate that part in a cell.", "known_error": "These weren't themselves checked against measurements. In 356 oxide cells both constants were a median 2% above those of a method in VASP, whose static constant erred by about 25% against measured oxides. That one was 1.6 to 1.8 times too high for five of nine films with much La or Zr, and only 0.4 to 0.6 of the four highest measured constants, those of Nb₂O₅, SrTa₂O₆, LaLuO₃ and a bismuth borate.", "electronic_dielectric_constant": 2.91, "static_dielectric_constant": 8.4, "mean_born_charges_e": {"Al": 2.82, "N": -2.12, "O": -1.83, "Si": 3.16}}, "run_times": ["r²SCAN+rVV10 relaxation, perturbation theory with a field and Allen–Feldman sums in our DFT code (98 atoms): 369 s on 16 vCPUs (AMD EPYC)."]}